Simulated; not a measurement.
{"formula": "CsYbS2", "space_group": "P6_3/mmc", "property": "infrared spectrum", "method": {"name": "PBEsol+U (U = 5.4 eV on Yb), from the harmonic vibrations at Γ and the Born charges", "program": "dft", "known_error": "In our tests of r²SCAN on 200 measured infrared and Raman lines of 41 crystals, half of the frequencies were within 1.6% and nine in ten within 7%, soft ones worst, but no intensity was compared with a measurement; none of those tests was on a magnet or was in PBEsol+U."}, "notes": ["By symmetry, the optical modes are A1g + E1g + 2E2g, seen in Raman spectra alone; 2A2u + 2E1u, seen in infrared spectra alone; and 2B1g + 2B2u + 2E2u, seen in neither.", "Only a few kinds of bond are examined in naming a mode's motion, so it may also stretch others.", "The magnetic order has less symmetry than the atoms, and the modes are averaged over its domains, so any splitting that it causes is left out.", "The lines are at their harmonic, transverse frequencies. Stability away from Γ wasn't calculated. Intensities are areas, averaged over directions and for a mole of the formula as it's written. A relative one has the largest as 100, and is null where symmetry forbids the line. Brackets give the direction of the field that is absorbed. Only the main shares of the kinetic energy are given.", "HSE06, or a U, can also open a gap in a crystal that is really a metal, and an insulator's response then doesn't apply to it.", "The remaining notes are on the crystal's structure and ground state.", "r²SCAN binds trivalent Yb too weakly, by about 0.6 eV for each Yb atom beyond its usual error, and divalent YbCl₂ by 0.4, in our tests against measurement. It also puts Yb's filled 4f levels too high, which narrows the gap of a compound of divalent Yb or closes it.", "r²SCAN+rVV10 can give a metal moments that are too large, or that the real one lacks, and can choose the wrong order."], "caution": "Some of these results are doubtful; see the notes after them.", "structure": {"cell": {"a": 4.035, "c": 15.827}, "sites": [["Cs", "2c", "1/3", "2/3", 0.25], ["Yb", "2a", 0, 0, 0], ["S", "4f", "1/3", "2/3", 0.5895]], "relaxed_in": "r²SCAN+rVV10", "starting_structure": "a calculated one from the Materials Project"}, "values": {"infrared_active_lines": 4, "strongest_line_cm-1": null}, "ground_state": {"method": "r²SCAN+rVV10", "program": "dft", "energy_above_hull_meV_per_atom": 0, "magnetic_order": "antiferromagnetic"}, "notes_on_the_results": {"notes": ["In r²SCAN+rVV10 the gap is under 0.3 eV, so the crystal was relaxed again in PBEsol+U, with a U of 5.4 eV on Yb. These results are for that crystal, and the structure that is given is the one from which it began. The new cell is 2.2% smaller, and its gap on the k-mesh is 0.09 eV. In PBEsol+U the gap is only 0.08 eV, under our limit of 0.1 eV, below which the response to a field may not be converged. So the spectrum's numbers are only as calculated, and none but the number of lines counts as a value.", "The Born charges, as means over directions and each element's atoms, are 1.44 for Cs, 3.20 for Yb and −2.32 for S. A line's dipole needn't follow from the mean Born charges, since their principal values run from 1.03 to 2.25 for Cs and from 1.59 to 4.00 for Yb.", "The crystal has no gap in r²SCAN+rVV10, and a separate run found one of 2.30 eV in HSE06. That gap is without spin–orbit coupling, which could narrow or close it.", "The remaining notes are on the crystal's structure and ground state.", "With an open 4f shell on Yb, the crystal may really have a gap: in our tests r²SCAN left none in NaYbS₂, to which HSE06 gave 2.2 eV."]}, "run_times": {"this_property": ["PBEsol+U single point, 4 runs (16 atoms, spin-polarised): from 40 s to 53 s (both of those: 12 k-points, light settings) on 4 vCPUs (Intel Xeon), summing to 3.2 min.", "PBEsol+U single point (16 atoms, 216 k-points, spin-polarised): 27 s on 16 vCPUs (AMD EPYC).", "PBEsol+U search for the lowest filling of the orbitals, 2 runs (16 atoms, 8 k-points, spin-polarised, light settings): 69 s to 2.6 min each on 4 vCPUs (Intel Xeon).", "PBEsol+U relaxation (16 atoms, 100 k-points, spin-polarised, 5 steps): 90 s on 16 vCPUs (AMD EPYC).", "PBEsol+U single point with band energies, 2 runs (16 atoms, 216 k-points, spin-polarised): 19 s (bands at 8 k-points) and 39 s (bands at 127 k-points) on 16 vCPUs (AMD EPYC).", "PBEsol+U DFPT Γ-point phonons, permittivity and Born charges with their ground state (16 atoms, 100 k-points, 480-point k-mesh for the field's response in a reduced basis, spin-polarised): 47 min on 32 vCPUs (Intel Xeon).", "Together these used 26 vCPU-hours."]}}